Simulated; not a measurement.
{"formula": "Zr3Sn2Se8", "space_group": "C2/m", "property": "point defect", "of": {"defect": "interstitial H"}, "method": {"name": "r²SCAN+rVV10 supercell at one k-point, searched from several starting structures in PBEsol, corrected for its size, and set against HSE06's band edges", "program": "VASP 6.6.1, with our DFT code for the band edges and the permittivity, and pydefect 0.10.1 for the correction", "known_error": "Hydrogen's levels were 0.07 eV from measured ones on average in eight semiconductors; formation energies were 0.5 eV off for Schottky and Frenkel pairs, nearly all in halides, and a like calculation of neutral oxygen vacancies was 0.8 eV off."}, "notes": ["Charges from +1 to −1 were calculated, in a supercell of 52 atoms whose images lie 10.2 Å apart. There, at one mean-value k-point, away from Γ, VASP relaxed eleven defect structures with PBEsol, and then, with r²SCAN+rVV10, the best at each charge that the defect held. A relaxation stops, often at its first step in the second functional, once it is predicted to gain under 4 meV more in the first or 8 meV in the second, and that gain is counted. One that runs out of steps may have up to 50 meV left. The size correction (after Kumagai and Oba) uses a static permittivity of 35 to 97 by axis.", "H₂ is taken as no richer than at 1000 K and 1 bar, and all else is at 0 K."], "caution": "Some of these results are doubtful; see the notes after them.", "values": {"host_band_gap_eV": 0.9, "stable_charges": [1, -1], "further_charges_may_be_stable": true, "transition_levels": [{"charges": "+1/-1", "above_valence_band_eV": 0.81, "below_conduction_band_eV": 0.09}], "formation_energy_with_fermi_level_at_valence_band_top_eV": {"+1": 0.6, "-1": 2.22}, "formation_energy_with_fermi_level_in_mid_gap_eV": 1.05, "growth_for_these_energies": {"favours_the_defect": "most", "chemical_potentials_from_elements_at_0_K_eV": {"H": -0.71}, "in_equilibrium_with": ["H₂ gas at 1000 K and 1 bar"]}}, "structure": {"cell": {"a": 14.494, "b": 7.68, "c": 6.749, "beta": 107.25}, "sites": [["Zr", "2a", 0, 0, 0], ["Zr", "4h", 0, 0.2623, 0.5], ["Sn", "4i", 0.2513, 0, 0.8341], ["Se", "4i", 0.1093, 0, 0.3982], ["Se", "4i", 0.3835, 0, 0.5614], ["Se", "8j", 0.1119, 0.2426, 0.9013]], "relaxed_in": "r²SCAN+rVV10", "starting_structure": "a calculated one from the Alexandria database"}, "ground_state": {"method": "r²SCAN+rVV10", "program": "our DFT code", "energy_above_hull_meV_per_atom": 82, "magnetic_order": "none"}, "notes_on_the_results": {"notes": ["Aligned by the mean electrostatic potential, HSE06's valence-band top lies 0.14 eV below r²SCAN+rVV10's, and its conduction-band bottom 0.17 eV above r²SCAN+rVV10's, whose gap is 0.59 eV with the supercell's settings. These values leave out spin–orbit coupling, which hardly changes the ground state's gap. Unless it is said below, a deep level stays put while those edges move, so its depth changes by that edge's shift.", "The level (+1/−1) takes more than one electron at once, but there the charge 0 lies 0.09 eV higher by a hydrogen-like estimate, so near that a negative U isn't shown.", "At a charge of +1, it has 1 Se at 1.48 Å. At a charge of −1, it has 3 Zr at 2.07 to 2.14 Å and 1 Se at 2.41 Å.", "The level (+1/−1) lies so near the conduction-band bottom that the charge −1 may not be stable. Only its likeliest places were calculated, so a lower one may have been missed. Only the nearest neighbours are listed, so longer bonds may be left out.", "The remaining notes are on the crystal's structure and ground state.", "At its size, the gap in r²SCAN+rVV10 is typically 20 to 40% too narrow, by our tests, and can be under half the real one."]}, "run_times": {"this_property": ["Our DFT code, r²SCAN single point, 2 runs (13 atoms): 13 s (30 k-points) and 20 s (120 k-points) on 4 vCPUs (Intel Xeon).", "Our DFT code, r²SCAN single point with band energies, 2 runs (13 atoms, 72 k-points): 12 s (bands at 37 k-points) and 16 s (bands at 117 k-points) on 16 vCPUs (AMD EPYC).", "Our DFT code, r²SCAN single point with band energies, 2 runs (13 atoms): 17 s (60 k-points, bands at 4 k-points) and 19 s (72 k-points, bands at 17 k-points) on 4 vCPUs.", "Our DFT code, HSE06 single point with band energies (13 atoms, 48 k-points, bands at 3 k-points): 7.1 min on 16 vCPUs (Intel Xeon).", "Our DFT code, r²SCAN DFPT Γ-point phonons, permittivity and Born charges with their ground state (13 atoms, 72 k-points, 252-point k-mesh for the density and further k-points of its own for the field's response): 5.4 min on 16 vCPUs (Intel Xeon).", "pydefect, finite-size charge corrections, 11 runs: 2 to 3 s each on 4 vCPUs, summing to 29 s.", "Its runs, timed or not, include those on the perfect crystal, and any on an element, but not those behind its hull of competing phases."]}}